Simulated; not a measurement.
{"material": "P-42₁m BaS₃(001) on I4/mmm PbF₄(001)", "family": "junctions of semiconductors and insulators", "design": {"substrate": "PbF4", "film": "BaS3", "fit": 1}, "method": "One abrupt interface between two stoichiometric slabs in vacuum, at 0 K, with the film strained to the substrate. Indices are on the axes of each space group's standard setting. Each crystal was relaxed beforehand in r²SCAN+rVV10 in VASP. The learned potential PET-MAD ranked its faces and endings, and with D3 chose the arrangement, and but for magnetic metals and some other magnets set the film's thinning and inner displacements and each slab's far face, which DFT holds as they are. r²SCAN+rVV10 in our DFT code (PAW, 480 eV, dipole correction) relaxed up to 6 Å on each side of the interface, and the same atoms of each slab alone, for up to three pairs of endings. The values are those of the pair with the highest work of separation less the cost of its two cuts, which is the potential's less what the bare slabs gain in DFT. Band edges are those of the unstrained bulk crystals in HSE06, plus any spin–orbit shift from r²SCAN in VASP, lined up by the atoms' potentials in each slab's middle, and followed to the interface along any field there.", "check_against_measurements": {"summary": "The valence offsets were compared with published measurements on 103 pairs, whatever face was measured, and the conduction offsets on 40, many of them derived from measured gaps. They were 0.91 and 0.93 eV off (root mean square). Half of the valence offsets were within 0.38 eV, but 19 missed by over 1 eV, and the worst by 3.9 eV. Sorted afterwards, those with a face that is said to be made neutral by a partly filled plane, or with a warning of a field, did no better than predicting no change, and those with a gap of over 6 eV were about 1.2 eV off. The work and the dipole are unchecked. About a fifth of the library was added after this comparison: most of its magnets, ordered alloys and semimetals, every crystal of over 24 atoms, and those with Pr, Nd or a noble gas.", "properties": {"valence offset": {"bar": "missed, with a mean error in a change of 0.92 eV, against a bar of 0.35 and 1.76 for predicting no change", "least_change_taken_as_resolved": "0.95 eV"}, "conduction offset": {"bar": "missed, with a mean error in a change of 0.70 eV, against a bar of 0.35 and 1.42 for predicting no change", "least_change_taken_as_resolved": "0.95 eV"}}}, "known_limit": "Our DFT code often warns that a k-mesh, which is shifted off Γ, lacks the crystal's symmetry. For 107 bulk crystals with that warning, the HSE06 gaps were within 0.1 eV of VASP's. Its effect on the slabs is untested.", "warnings": ["Nothing tests how far the two crystals would react in time, or whether this interface could be grown. Other faces, endings or oxygen contents can give very different values."], "caution": "Some of these results are doubtful; see the notes after them.", "substrate": {"formula": "PbF4", "space_group": "I4/mmm", "lattice_lengths_A": [4.281, 4.281, 7.691], "face": "(001)", "cells_in_the_ending": 1, "outer_planes_before_relaxing": "F, PbF₂ at 2.0 Å", "on_the_relaxed_bare_face": "each element's outermost atom lies at a depth of 0.0 Å for F and 2.0 Å for Pb", "hse06_gap_eV": 3.76, "r2scan_rvv10_gap_without_spin_orbit_coupling_eV": 2.58, "spin_orbit_coupling_included": true, "bare_ionisation_energy_eV": 12.17, "bare_electron_affinity_eV": 8.41}, "film": {"formula": "BaS3", "space_group": "P-42_1m", "lattice_lengths_A": [6.869, 6.869, 4.164], "face": "(001)", "cells_in_the_ending": 1, "outer_planes_before_relaxing": "S₂, S at 1.1 Å, Ba₂ at 2.0 Å, S at 2.9 Å (the cut goes through a plane of S₄, and leaves it partly filled, with S₂)", "on_the_relaxed_bare_face": "each element's outermost atom lies at a depth of 0.0 Å for S and 1.9 Å for Ba", "note": "The lattice lengths are the unstrained crystal's, and the bare levels the strained film's.", "hse06_gap_eV": 2.45, "r2scan_rvv10_gap_without_spin_orbit_coupling_eV": 1.77, "spin_orbit_coupling_included": true, "bare_ionisation_energy_eV": 6.52, "bare_electron_affinity_eV": 4.06}, "fit": "2 cells of BaS₃(001) on 5 of PbF₄(001), with [110] along [120], in 91.6 Å² and 205 atoms; the film is strained by −1.5% and −1.5% in the plane and +1.3% along its normal", "values": {"valence_offset_eV": 2.94, "conduction_offset_eV": 1.63, "work_of_separation_J_per_m2": 1.52, "shortest_distance_across_A": 2.4, "interface_dipole_eV": -2.71, "alignment": "staggered (type II), with the lower conduction edge in PbF₄ and the higher valence edge in BaS₃"}, "standard_errors": {}, "definitions": {"valence_offset_eV": "The film's valence edge less the substrate's.", "conduction_offset_eV": "The film's conduction edge less the substrate's.", "work_of_separation_J_per_m2": "The energy to part the interface into two relaxed slabs, with the film still strained.", "shortest_distance_across_A": "The shortest distance between an atom of the substrate and one of the film.", "interface_dipole_eV": "How far joining raises the film's levels against the substrate's, from where a common vacuum level puts them."}, "search": ["the learned potential PET-MAD, with D3's dispersion, relaxed 32 placings, and has a work of separation of 1.05 J/m² for this one", "PbF₄ ends, before relaxing and in one cell of its face, in F, PbF₂ at 2.0 Å", "BaS₃ ends, before relaxing and in one cell of its face, in S₂, S at 1.1 Å, Ba₂ at 2.0 Å, S at 2.9 Å (the cut goes through a plane of S₄, and leaves it partly filled, with S₂)"], "other_endings": [], "bonding": "shortest distance across 2.40 Å (Ba–F, the film's atom first); contacts within 1.17 times their covalent radii and 0.7 Å of both atoms' shortest: Ba–F 18.6 per nm² at 2.40–2.97 Å", "structure": {"cell_A": [[4.281, 8.561, 0.0], [-8.561, 4.281, 0.0], [0.0, 0.0, 56.0]], "symbols": "F Pb F F F F Pb F F F F Pb F F F F Pb F F F F Pb F F F F Pb F F F F Pb F F F F Pb F F F F Pb F F F F Pb F F F F Pb F F F F Pb F F F F Pb F F F F Pb F F F F Pb F F F F Pb F F F F Pb F F F F Pb F F F F Pb F F F F Pb F F F F Pb F F F F Pb F F F F Pb F F F F Pb F F F F Pb F F F S S S Ba Ba S S S S S S Ba Ba S S S S S S Ba Ba S S S S S S Ba Ba S S S S S S Ba Ba S S S S S S Ba Ba S S S S S S Ba Ba S S S S S S Ba Ba S S S S S S Ba Ba S S S S S S Ba Ba S S S", "substrate_atoms": 125, "positions_from_the_learned_potential_A": [[-4.29, 4.28, 7.5], [-4.28, 4.28, 9.46], [-4.29, 6.42, 9.41], [-2.14, 4.28, 9.41], [-2.14, 6.42, 11.48], [0.0, 8.57, 11.43], [-2.14, 6.42, 13.45], [-2.14, 4.28, 13.45], [-4.28, 6.42, 13.45], [-4.28, 4.28, 15.31], [-2.14, 6.42, 15.43], [-4.28, 4.28, 17.3], [-4.28, 6.42, 17.3], [-2.14, 4.28, 17.3], [-2.14, 6.42, 19.16], [-0.0, 8.56, 19.28], [-2.14, 6.42, 21.14], [-2.14, 4.28, 21.14], [-4.28, 6.42, 21.14], [-4.16, 4.34, 22.82], [-2.08, 6.43, 23.17], [-3.58, 4.91, 24.73], [-3.69, 7.29, 25.42], [-1.21, 4.91, 25.29], [0.24, 8.97, 27.19], [-4.29, 8.56, 7.5], [-4.28, 8.56, 9.46], [-4.29, 10.7, 9.41], [-2.14, 8.56, 9.41], [-2.14, 10.7, 11.48], [-4.28, 4.29, 11.43], [-2.14, 10.7, 13.45], [-2.14, 8.56, 13.45], [-4.28, 10.7, 13.45], [-4.28, 8.56, 15.31], [-2.14, 10.7, 15.43], [-4.28, 8.56, 17.3], [-4.28, 10.7, 17.3], [-2.14, 8.56, 17.3], [-2.14, 10.7, 19.16], [-4.28, 4.28, 19.28], [-2.14, 10.7, 21.14], [-2.14, 8.56, 21.14], [-4.28, 10.7, 21.14], [-4.11, 8.67, 22.93], [-2.26, 10.63, 23.21], [-3.57, 9.26, 24.77], [-4.2, 11.29, 24.96], [-1.5, 9.04, 25.19], [-0.92, 3.88, 28.01], [4.27, 8.56, 7.5], [4.28, 8.56, 9.46], [-0.01, 2.14, 9.41], [-6.43, 4.28, 9.41], [-6.42, 6.42, 11.48], [-4.28, 8.57, 11.43], [-6.42, 6.42, 13.45], [-6.42, 4.28, 13.45], [0.0, 2.14, 13.45], [-8.56, 4.28, 15.31], [-6.42, 6.42, 15.43], [0.0, 0.0, 17.3], [0.0, 2.14, 17.3], [-6.42, 4.28, 17.3], [-6.42, 6.42, 19.16], [-4.28, 8.56, 19.28], [-6.42, 6.42, 21.14], [-6.42, 4.28, 21.14], [-0.0, 2.14, 21.14], [-0.12, 0.21, 22.91], [-6.54, 6.29, 23.19], [-7.96, 4.89, 24.71], [0.68, 2.69, 25.38], [-6.0, 4.41, 25.05], [-3.52, 9.65, 26.86], [-0.01, 4.28, 7.5], [-0.0, 4.28, 9.46], [-0.01, 6.42, 9.41], [2.14, 4.28, 9.41], [2.14, 6.42, 11.48], [0.0, 0.0, 11.43], [2.14, 6.42, 13.45], [-6.42, 8.56, 13.45], [0.0, 6.42, 13.45], [0.0, 4.28, 15.31], [2.14, 6.42, 15.43], [-0.0, 4.28, 17.3], [0.0, 6.42, 17.3], [-6.42, 8.56, 17.3], [2.14, 6.42, 19.16], [4.28, 8.56, 19.28], [2.14, 6.42, 21.14], [2.14, 4.28, 21.14], [0.0, 6.42, 21.14], [0.23, 4.23, 22.98], [2.04, 6.29, 23.19], [0.78, 4.99, 24.74], [0.72, 7.05, 25.34], [-5.72, 8.88, 25.03], [-7.87, 4.75, 26.82], [-0.01, 8.56, 7.5], [-0.0, 8.56, 9.46], [-0.01, 10.7, 9.41], [2.14, 8.56, 9.41], [-2.14, 2.14, 11.48], [0.0, 4.29, 11.43], [-2.14, 2.14, 13.45], [2.14, 8.56, 13.45], [0.0, 10.7, 13.45], [0.0, 8.56, 15.31], [-2.14, 2.14, 15.43], [-0.0, 8.56, 17.3], [0.0, 10.7, 17.3], [2.14, 8.56, 17.3], [-2.14, 2.14, 19.16], [-0.0, 4.28, 19.28], [-2.14, 2.14, 21.14], [2.14, 8.56, 21.14], [0.0, 10.7, 21.14], [0.33, 8.81, 23.18], [-2.11, 2.21, 23.16], [0.65, 9.19, 25.09], [-3.65, 2.61, 25.63], [2.75, 9.22, 25.43], [1.11, 4.96, 26.84], [-6.85, 3.68, 48.5], [-5.93, 8.57, 48.49], [-5.32, 2.92, 47.33], [0.03, 8.27, 46.6], [-4.25, 10.41, 46.59], [-3.19, 7.2, 45.7], [-2.41, 8.75, 44.6], [2.45, 7.77, 44.6], [-6.89, 3.7, 44.34], [-5.9, 8.56, 44.34], [-5.33, 2.92, 43.22], [0.02, 8.27, 42.35], [-4.25, 10.41, 42.34], [-3.19, 7.2, 41.46], [-2.43, 8.76, 40.34], [2.47, 7.77, 40.34], [-6.89, 3.68, 40.13], [-5.9, 8.58, 40.13], [-5.33, 2.92, 39.01], [0.02, 8.27, 38.13], [-4.25, 10.41, 38.13], [-3.19, 7.2, 37.24], [-2.43, 8.76, 36.12], [2.47, 7.77, 36.12], [-6.89, 3.68, 35.92], [-5.9, 8.58, 35.91], [-5.33, 2.92, 34.8], [0.02, 8.27, 33.91], [-4.25, 10.41, 33.91], [-3.16, 7.17, 33.18], [-2.38, 8.7, 32.02], [2.52, 7.81, 31.94], [-6.92, 3.62, 31.55], [-5.84, 8.65, 31.52], [-5.29, 2.85, 30.6], [0.21, 8.25, 29.63], [-3.6, 9.79, 29.33], [-4.13, 6.64, 28.63], [-2.21, 7.01, 28.16], [2.46, 6.78, 27.96], [-0.43, 5.82, 48.5], [-3.79, 2.15, 48.49], [1.1, 5.06, 47.33], [-6.39, 6.13, 46.6], [-2.11, 3.99, 46.59], [-1.05, 0.77, 45.7], [-0.27, 2.33, 44.6], [-3.97, 5.63, 44.6], [-0.47, 5.84, 44.34], [-3.76, 2.14, 44.34], [1.1, 5.06, 43.22], [-6.4, 6.13, 42.35], [-2.11, 3.99, 42.34], [-1.05, 0.77, 41.46], [-0.29, 2.34, 40.34], [-3.95, 5.63, 40.34], [-0.47, 5.82, 40.13], [-3.76, 2.16, 40.13], [1.09, 5.06, 39.01], [-6.4, 6.13, 38.13], [-2.11, 3.99, 38.13], [-1.05, 0.77, 37.24], [-0.29, 2.34, 36.12], [-3.95, 5.63, 36.12], [-0.47, 5.82, 35.92], [-3.76, 2.16, 35.91], [1.09, 5.06, 34.8], [-6.4, 6.13, 33.91], [-2.11, 3.99, 33.91], [-1.04, 0.83, 33.05], [-0.24, 2.37, 31.94], [-4.03, 5.7, 32.05], [-0.44, 5.87, 31.78], [-3.79, 2.07, 31.78], [1.07, 5.11, 30.59], [1.19, 2.74, 27.94], [-2.35, 4.2, 29.85], [3.44, 8.2, 28.89], [-1.62, 1.4, 28.63], [-4.76, 4.92, 27.85]], "relaxed_positions_A": [[-4.29, 4.28, 7.5], [-4.28, 4.28, 9.46], [-4.29, 6.42, 9.41], [-2.14, 4.28, 9.41], [-2.14, 6.42, 11.48], [0.0, 8.57, 11.43], [-2.14, 6.42, 13.45], [-2.14, 4.28, 13.45], [-4.28, 6.42, 13.45], [-4.28, 4.28, 15.31], [-2.14, 6.42, 15.43], [-4.28, 4.28, 17.3], [-4.28, 6.42, 17.3], [-2.14, 4.28, 17.3], [-2.14, 6.42, 19.16], [0.0, 8.56, 19.28], [-2.14, 6.42, 21.14], [-2.14, 4.28, 21.14], [-4.28, 6.42, 21.14], [-4.44, 4.4, 22.73], [-2.15, 6.42, 23.2], [-3.4, 4.6, 24.55], [-3.73, 6.72, 25.61], [-1.02, 4.98, 25.44], [1.47, 9.08, 27.94], [-4.29, 8.56, 7.5], [-4.28, 8.56, 9.46], [-4.29, 10.7, 9.41], [-2.14, 8.56, 9.41], [-2.14, 10.7, 11.48], [-4.28, 4.29, 11.43], [-2.14, 10.7, 13.45], [-2.14, 8.56, 13.45], [-4.28, 10.7, 13.45], [-4.28, 8.56, 15.31], [-2.14, 10.7, 15.43], [-4.28, 8.56, 17.3], [-4.28, 10.7, 17.3], [-2.14, 8.56, 17.3], [-2.14, 10.7, 19.16], [-4.28, 4.28, 19.28], [-2.14, 10.7, 21.14], [-2.14, 8.56, 21.14], [-4.28, 10.7, 21.14], [-4.24, 8.51, 22.88], [-2.17, 10.73, 23.17], [-3.17, 8.85, 24.66], [-3.66, 11.35, 25.32], [-1.06, 8.68, 26.93], [0.85, 2.88, 28.96], [4.27, 8.56, 7.5], [4.28, 8.56, 9.46], [-0.01, 2.14, 9.41], [-6.43, 4.28, 9.41], [-6.42, 6.42, 11.48], [-4.28, 8.57, 11.43], [-6.42, 6.42, 13.45], [-6.42, 4.28, 13.45], [0.0, 2.14, 13.45], [-8.56, 4.28, 15.31], [-6.42, 6.42, 15.43], [0.0, 0.0, 17.3], [0.0, 2.14, 17.3], [-6.42, 4.28, 17.3], [-6.42, 6.42, 19.16], [-4.28, 8.56, 19.28], [-6.42, 6.42, 21.14], [-6.42, 4.28, 21.14], [0.0, 2.14, 21.14], [-0.12, 0.04, 23.01], [-6.59, 6.16, 23.21], [-7.75, 4.77, 24.71], [0.4, 2.6, 25.04], [-5.73, 4.8, 25.33], [-3.8, 7.98, 28.74], [-0.01, 4.28, 7.5], [-0.0, 4.28, 9.46], [-0.01, 6.42, 9.41], [2.14, 4.28, 9.41], [2.14, 6.42, 11.48], [0.0, 0.0, 11.43], [2.14, 6.42, 13.45], [-6.42, 8.56, 13.45], [0.0, 6.42, 13.45], [0.0, 4.28, 15.31], [2.14, 6.42, 15.43], [0.0, 4.28, 17.3], [0.0, 6.42, 17.3], [-6.42, 8.56, 17.3], [2.14, 6.42, 19.16], [4.28, 8.56, 19.28], [2.14, 6.42, 21.14], [2.14, 4.28, 21.14], [0.0, 6.42, 21.14], [0.16, 4.35, 22.98], [1.94, 6.31, 23.31], [0.97, 4.9, 24.74], [1.15, 6.81, 25.9], [-5.59, 8.71, 25.25], [-7.74, 5.16, 26.82], [-0.01, 8.56, 7.5], [-0.0, 8.56, 9.46], [-0.01, 10.7, 9.41], [2.14, 8.56, 9.41], [-2.14, 2.14, 11.48], [0.0, 4.29, 11.43], [-2.14, 2.14, 13.45], [2.14, 8.56, 13.45], [0.0, 10.7, 13.45], [0.0, 8.56, 15.31], [-2.14, 2.14, 15.43], [0.0, 8.56, 17.3], [0.0, 10.7, 17.3], [2.14, 8.56, 17.3], [-2.14, 2.14, 19.16], [0.0, 4.28, 19.28], [-2.14, 2.14, 21.14], [2.14, 8.56, 21.14], [0.0, 10.7, 21.14], [-0.22, 8.69, 24.12], [-2.23, 2.27, 23.16], [0.71, 8.89, 25.9], [-3.49, 2.41, 26.07], [2.79, 9.16, 25.52], [1.02, 4.3, 26.79], [-5.86, 3.1, 49.11], [-4.94, 7.99, 49.1], [-4.33, 2.34, 47.94], [1.02, 7.69, 47.21], [-3.26, 9.83, 47.2], [-2.19, 6.61, 46.32], [-1.41, 8.17, 45.21], [3.44, 7.19, 45.21], [-5.9, 3.12, 44.95], [-4.91, 7.98, 44.95], [-4.33, 2.34, 43.83], [1.02, 7.69, 42.96], [-3.26, 9.83, 42.96], [-2.19, 6.62, 42.07], [-1.43, 8.18, 40.95], [3.47, 7.19, 40.95], [-5.9, 3.1, 40.74], [-4.91, 8.0, 40.74], [-4.33, 2.34, 39.63], [1.02, 7.69, 38.74], [-3.26, 9.83, 38.74], [-2.19, 6.62, 37.85], [-1.43, 8.18, 36.73], [3.47, 7.19, 36.73], [-5.9, 3.1, 36.53], [-4.91, 8.0, 36.52], [-4.33, 2.34, 35.41], [1.02, 7.69, 34.52], [-3.26, 9.83, 34.52], [-2.12, 6.63, 33.73], [-1.36, 8.14, 32.51], [3.35, 7.1, 32.62], [-5.92, 3.18, 32.33], [-4.88, 7.94, 32.41], [-4.4, 2.32, 31.29], [1.11, 7.91, 30.24], [-3.3, 9.65, 30.39], [-2.62, 5.81, 29.62], [-0.86, 5.75, 28.8], [2.63, 5.87, 28.52], [0.56, 5.24, 49.11], [-2.8, 1.57, 49.1], [2.09, 4.48, 47.94], [-5.4, 5.55, 47.21], [-1.12, 3.41, 47.2], [-0.05, 0.19, 46.32], [0.73, 1.75, 45.21], [-2.98, 5.05, 45.21], [0.53, 5.26, 44.95], [-2.77, 1.56, 44.95], [2.09, 4.48, 43.83], [-5.41, 5.55, 42.96], [-1.12, 3.41, 42.96], [-0.05, 0.19, 42.07], [0.71, 1.76, 40.95], [-2.96, 5.05, 40.95], [0.52, 5.24, 40.74], [-2.77, 1.58, 40.74], [2.09, 4.48, 39.63], [-5.41, 5.55, 38.74], [-1.12, 3.41, 38.74], [-0.05, 0.19, 37.85], [0.71, 1.76, 36.73], [-2.96, 5.05, 36.73], [0.52, 5.24, 36.53], [-2.77, 1.58, 36.52], [2.09, 4.48, 35.41], [-5.41, 5.55, 34.52], [-1.12, 3.41, 34.52], [-0.09, 0.13, 33.64], [0.56, 1.63, 32.45], [-2.9, 5.08, 32.64], [0.67, 5.19, 32.14], [-2.78, 1.69, 32.34], [2.08, 4.07, 31.24], [2.9, 2.59, 27.39], [-1.01, 2.72, 27.36], [4.07, 7.2, 28.19], [-0.1, 0.05, 29.58], [-3.77, 4.37, 29.0]], "largest_force_eV_per_A": 0.336}, "notes_on_the_results": {"warnings": ["The slab of BaS₃ carries a field, by which its levels are put 0.28 eV higher at the interface than in its middle. The values are less sure for that.", "BaS₃'s bare levels, and so the dipole, are those of its partly filled plane, and may be far from a real surface's. So may the line-up, where the crystals hardly bond.", "The joined cell has next to no gap in r²SCAN, so the offsets depend on how the states there are filled.", "The joined cell has rearranged, moving an atom of F in PbF₄ by 5.7 Å and an atom of Ba in BaS₃ by 3.2 Å, and another search could end elsewhere.", "The crystals have begun to react or mix, and the values include that. These atoms have lost at least half of their shortest bonds to their own crystal, and are bonded to the other: 1 Pb of PbF₄ (from F to Ba), 2 F of PbF₄ (from Pb to Ba) and 2 Ba of BaS₃ (from S to F).", "The calculated cell of PbF₄ differs in shape from its measured one by over 5%, so the fit and the strains may not be the real crystal's.", "Relaxation hadn't settled in the joined cell (0.34 eV/Å)."]}, "run_times": ["structure search with the learned potential PET-MAD and D3 (205 atoms): 1,521 s on 16 vCPUs (AMD EPYC).", "r²SCAN+rVV10 potentials and edges of a bulk crystal in our DFT code, 2 runs (5 to 8 atoms): 5 to 10 s each on 16 vCPUs (AMD EPYC, Intel Xeon).", "HSE06 band edges of a bulk crystal in our DFT code, 2 runs (5 to 8 atoms): 6 to 15 s each on 16 vCPUs (AMD EPYC, Intel Xeon).", "r²SCAN+rVV10 relaxation of a slab in our DFT code, 5 runs (80 to 205 atoms): 59 to 3,662 s each on 16 vCPUs (AMD EPYC, Intel Xeon).", "r²SCAN+rVV10 single point of a slab in our DFT code, 3 runs (80 to 205 atoms): 40 to 188 s each on 16 vCPUs (Intel Xeon)."]}